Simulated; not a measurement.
{"formula": "Ni4AlSi", "space_group": "Pmc2_1", "property": "electric field gradients and quadrupole couplings", "method": {"name": "r²SCAN", "program": "our DFT code", "known_error": "In our tests on 74 crystals, 83 quadrupole couplings of various elements lay typically 10% from the measured ones, and within 25% four times in five, though small ones can be far off."}, "notes": ["The gradients are for atoms at rest. Vzz is the tensor's principal value of largest size. A coupling is the size of eQVzz/h, for the isotope's tabulated quadrupole moment Q (Stone, IAEA, INDC(NDS)-0833, 2021). A site's number counts its element's sites in the structure's order.", "The gradient at Ni1, Ni2, Ni3 and Ni4 is less sure than the known error says. In our repeats of gradients over 0.3 × 10²¹ V/m² that passed our other checks, our DFT code's and VASP's sizes differed by over a quarter at 17 of 48 sites of Ni and 12 of 44 of Ir, against 4% of all others."], "caution": "Some of these results are doubtful; see the notes after them.", "values": {"sites": {"Ni1": {"Vzz_1e21_V_per_m2": -3.58, "asymmetry": 0.72, "isotope": "61Ni", "quadrupole_coupling_size_MHz": 14.0, "highest_NQR_line_MHz": 7.61}, "Ni2": {"Vzz_1e21_V_per_m2": -2.14, "asymmetry": 0.3, "isotope": "61Ni", "quadrupole_coupling_size_MHz": 8.38, "highest_NQR_line_MHz": 4.25}, "Ni3": {"Vzz_1e21_V_per_m2": 3.26, "asymmetry": 0.72, "isotope": "61Ni", "quadrupole_coupling_size_MHz": 12.8, "highest_NQR_line_MHz": 6.92}, "Ni4": {"Vzz_1e21_V_per_m2": -2.41, "asymmetry": 0.11, "isotope": "61Ni", "quadrupole_coupling_size_MHz": 9.46, "highest_NQR_line_MHz": 4.74}, "Al": {"Vzz_1e21_V_per_m2": 1.25, "asymmetry": 0.27, "Vzz_axis": "at 37° to its shortest bond (to Ni)", "isotope": "27Al", "quadrupole_coupling_size_MHz": 4.42, "highest_NQR_line_MHz": 1.31}, "Si": {"Vzz_1e21_V_per_m2": 2.83, "asymmetry": 0.1}}}, "structure": {"cell": {"a": 3.72, "b": 7.182, "c": 4.893}, "sites": [["Ni", "2a", 0, 0.0333, 0], ["Ni", "2a", 0, 0.3057, 0.3776], ["Ni", "2b", 0.5, 0.172, 0.7027], ["Ni", "2b", 0.5, 0.4757, 0.1176], ["Al", "2a", 0, 0.3586, 0.8604], ["Si", "2b", 0.5, 0.1511, 0.228]], "relaxed_in": "r²SCAN", "starting_structure": "a guess, made by putting other elements into another crystal's structure, and relaxing or resizing it with learned potentials"}, "ground_state": {"method": "r²SCAN", "program": "our DFT code", "energy_above_hull_meV_per_atom": 0, "magnetic_order": "none"}, "notes_on_the_results": {"notes": ["By Löwdin's projections, Al's p orbital along the axis of Vzz holds 0.80 electrons, and the two across it 0.89 each on average. These counts move charge from anions to cations, so they compare only between sites with like neighbours, and to about 0.03 electron. In our tests an imbalance of under 0.2 electron followed the gradient poorly.", "At Ni1, Ni2, Ni3, Ni4 and Si, a coarser mesh of k-points may change the gradient by up to a quarter, or by 0.04 × 10²¹ V/m² where it is small."]}, "run_times": {"this_property": ["Our DFT code, r²SCAN single point with electric field gradients (12 atoms, 1,456 k-points): 32 s on 16 vCPUs (AMD EPYC).", "Our DFT code, r²SCAN single point with electric field gradients (12 atoms, 700 k-points): 81 s on 4 vCPUs (AMD EPYC).", "Our DFT code, r²SCAN single point (12 atoms, 700 k-points): 95 s on 4 vCPUs (AMD EPYC).", "Together these used 20 vCPU-minutes."]}}